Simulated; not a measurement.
{"formula": "La3AlVS7", "space_group": "P6_3", "property": "altermagnetism and spin splitting", "method": {"name": "r²SCAN", "program": "dft", "known_error": "Its classing of a given order agreed with a second analysis for all 137 antiferromagnets in our tests, and r²SCAN overstated the largest splitting by 40% in the one metal that we set against photoemission (Yang et al., arXiv:2405.12575)."}, "notes": ["A mean splitting is over a k-mesh with points where symmetry allows no splitting, which in our tests made it typically 5% too low, and can hide most of a small one.", "The search can miss an order that alternates from cell to cell, which would be no altermagnet. In our tests on 166 altermagnets that such a search had put below all other sorts of order, a missed one cut that lead by over 25% in a quarter of them, and lay below the altermagnet in two.", "The remaining notes are on the crystal's structure and ground state.", "r²SCAN can choose the wrong magnetic order, or give one to a crystal that really has none."], "caution": "The crystal's structure or ground state is in some doubt; see the notes after the results.", "values": {"is_altermagnet": true, "largest_spin_moment_within_a_sphere_μB": 2.22, "wave_type": "g", "mean_splitting_in_the_top_1_eV_of_filled_states_eV": 0.004, "mean_splitting_in_the_bottom_1_eV_of_empty_states_eV": 0.005, "largest_splitting_in_those_filled_states_eV": 0.03, "is_clearly_below_other_sorts_of_order": false, "best_other_order_less_best_altermagnet_meV_per_magnetic_atom": 0.0}, "structure": {"cell": {"a": 10.169, "c": 6.151}, "sites": [["La", "6c", 0.1444, 0.3754, 0], ["Al", "2b", "1/3", "2/3", 0.4223], ["V", "2a", 0, 0, 0.3134], ["S", "2b", "1/3", "2/3", 0.7834], ["S", "6c", 0.0896, 0.2273, 0.5657], ["S", "6c", 0.1006, 0.5795, 0.2786]], "relaxed_in": "r²SCAN", "starting_structure": "a calculated one from the Materials Project"}, "ground_state": {"method": "r²SCAN", "program": "dft", "energy_above_hull_meV_per_atom": 0, "magnetic_order": "antiferromagnetic"}, "notes_on_the_results": {"notes": ["In the calculated order, spins are opposed in all of the V–V pairs at 3.08 Å. The real crystal's pattern can be another.", "It is an altermagnet, of g-wave type. No translation or inversion takes one spin's atoms to the other's, but a sixfold screw rotation does. So the two spins' bands are split, with a sign that changes across four surfaces through Γ. Of the orders that were searched, the best that isn't an altermagnet lies within 0.5 meV per V of it, which is too close to rank. That compares the best order of each sort on the structure and k-points of the search's rougher runs, and so leaves out what each gains by relaxing. Some planes of its magnetic atoms lie 8.8 Å apart, and with the spins reversed in every other period across those it would be no altermagnet. With no atom moved, that order lies within 0.5 meV per V of it, which is too close to rank. The energy that is given for the best other order counts that one too.", "The splittings leave out spin–orbit coupling, and are between each band and the same band of the other spin at its k-point. The largest splitting found in the top 1 eV of the filled states is 0.030 eV, between −0.29 and −0.26 eV from the valence top, at a point near k = (0.25, 0.25, 0.29). Bands are paired in order of energy, which understates a splitting where they cross. Here k is in the reciprocal axes of the conventional cell.", "The remaining notes are on the crystal's structure and ground state.", "Without a U, the gap in r²SCAN of a compound with moments on an open d shell can be several times too narrow."]}, "run_times": {"this_property": ["r²SCAN single point, 2 runs (spin-polarised): 22 s (24 atoms, 4×4×4 k-mesh) and 2.0 min (48 atoms, 32 k-points) on 16 vCPUs (AMD EPYC)."]}}